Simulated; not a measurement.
{"formula": "Nb4AlC3", "space_group": "P6_3/mmc", "property": "the elastic constants, and the bulk, shear and Young's moduli", "method": {"name": "small strains, starting from the crystal as relaxed in r²SCAN+D4", "program": "our DFT code", "run_in": "r²SCAN+D4", "as_run": ["Our DFT code strained the relaxed crystal, in r²SCAN+D4."], "in_general": "The cell is strained slightly along each independent direction, its atoms are relaxed, and the elastic constants are read from the stresses, in the ground state's own method and magnetic order. The moduli are Hill's means for a dense polycrystal at 0 K. They say how a perfect crystal gives at first, and nothing of when it yields or breaks. Our DFT code, VASP or ABINIT gives the forces and stresses, and our own scripts fit the constants to them. Outside our DFT code they also relax the atoms, and they correct VASP's stress for its cutoff."}, "notes": ["Our DFT code strained the relaxed crystal, in r²SCAN+D4."], "caution": "Some of these results are doubtful; see the notes after them.", "structure": {"cell": {"a": 3.136, "c": 24.222}, "sites": [["Nb", "4e", 0, 0, 0.1572], ["Nb", "4f", "1/3", "2/3", 0.0552], ["Al", "2c", "1/3", "2/3", 0.25], ["C", "2a", 0, 0, 0], ["C", "4f", "1/3", "2/3", 0.6084]], "relaxed_in": "r²SCAN+D4", "starting_structure": "a calculated one from the Materials Project"}, "values": {"bulk_modulus_in_GPa": 230, "shear_modulus_in_GPa": 156, "Young's_modulus_in_GPa": 382}, "notes_on_the_results": {"notes": ["Elastic constants in GPa (atoms relaxed under strains of about 2%, x along a and y in the plane of a and b): C₁₁ = 448, C₁₂ = 131, C₁₃ = 137, C₃₃ = 367, C₄₄ = 171.", "A polycrystal, by Hill's mean: bulk modulus 230 GPa, shear modulus 156 GPa, Young's modulus 382 GPa, Poisson's ratio 0.22.", "A strain moves atoms by up to 0.06 Å, so a constant may depend on the strain's size.", "A scan of these strained cells with the program dftd4 found no sharp step in D4."]}, "run_times": {"this_calculation": ["Our DFT code, r²SCAN+D4 relaxation in a fixed cell for the elastic constants, 5 runs (16 atoms, 1,452 k-points): from 25 s (5 steps) to 4.1 min (6 steps) on 16 vCPUs, summing to 7.3 min.", "Our DFT code, r²SCAN+D4 single point for the elastic constants (16 atoms, 1,452 k-points): 6 s on 16 vCPUs (AMD EPYC).", "dftd4, D4 dispersion coefficients under strain (16 atoms): 1 s on 4 vCPUs (Intel Xeon).", "Together these used 2.0 vCPU-hours."]}}